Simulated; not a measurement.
{"formula": "HgCdTeSe", "space_group": "R3m", "property": "dielectric response", "method": {"name": "r²SCAN perturbation theory for the field, and r²SCAN+rVV10 finite displacements for the vibrations, at 0 K", "program": "dft", "known_error": "In our tests against measurements, in r²SCAN, electronic permittivities were typically 5% off (81 crystals)."}, "notes": ["HSE06, or a U, can also open a gap in a crystal that is really a metal, and an insulator's response then doesn't apply to it.", "The remaining notes are on the crystal's structure and ground state.", "The ground state's two gaps alone don't show whether spin–orbit coupling has inverted the bands."], "caution": "The crystal's structure or ground state is in some doubt; see the notes after the results.", "values": {"static_permittivity": null, "electronic_permittivity": null, "ionic_permittivity": null, "refractive_index": null, "principal_refractive_indices": null, "birefringence": null, "reflectance_below_the_gap": null, "electronic_polarisability_Å3_per_formula_unit": null, "static_permittivity_tensor": null, "electronic_permittivity_tensor": null, "born_charges_e": null, "infrared_active_frequencies_cm-1": null, "permittivity_that_each_adds": null, "other_optical_frequencies_cm-1": null, "highest_polar_longitudinal_frequency_cm-1": null}, "structure": {"cell": {"a": 4.474, "c": 21.856}, "sites": [["Hg", "3a", 0, 0, 0], ["Cd", "3a", 0, 0, 0.4892], ["Te", "3a", 0, 0, 0.6189], ["Se", "3a", 0, 0, 0.122]], "relaxed_in": "r²SCAN+rVV10", "starting_structure": "a calculated one from the Alexandria database"}, "ground_state": {"method": "r²SCAN+rVV10", "program": "dft", "energy_above_hull_meV_per_atom": 41, "magnetic_order": "none"}, "notes_on_the_results": {"notes": ["No permittivity is given. In r²SCAN+rVV10 the crystal has no gap, so it screens a steady field completely.", "The crystal has no gap in r²SCAN+rVV10, and a separate run found one of 0.40 eV in HSE06. Band gap in HSE06, with spin–orbit coupling: 0.10 eV, against 0.40 eV without it.", "The remaining notes are on the crystal's structure and ground state.", "The ground state's bands, in r²SCAN+rVV10, touch or overlap only slightly, and that functional can close a real gap."]}}